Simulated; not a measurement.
{"formula": "MnRuPdSn", "space_group": "I-4m2", "property": "magnetic ground state among collinear orders", "method": {"name": "r²SCAN", "program": "dft", "known_error": "On metals of V to Ni other than oxides and halides in our tests, it told rightly whether a magnet has a net moment or is an antiferromagnet in 82 of 96, made strong magnets' net moments 14% too large on average, and gave moments to 13 of 22 that have no magnetic order. Its competing phases and elements may have used any of our builds. Put on one zero, their energies agreed within 0.13 meV per atom in nine of ten, but about one magnetic run in fifty ended in another state."}, "notes": ["The moments are spins alone, and a site's is that within a sphere whose radius is about 0.4 of its atom's shortest bond.", "The values with spin–orbit coupling rest on a further run, with no atom moved and the spins started along c. All the others leave it out.", "Plain r²SCAN's moments in the antiferromagnetic metals that we tested were about right where the measured ones are large, but 1 to 2 μB too high where those are about 2 μB or less. Plain r²SCAN also gives moments, small or large, to many metals that have no magnetic order."], "caution": "Some of these results are doubtful; see the notes after them.", "values": {"magnetic_order": "antiferromagnetic", "kind_of_order_is_decided_in_this_method": true, "net_moment_μB_per_formula_unit": 0.0, "site_moments_μB": {"Mn": [3.99, -3.99], "Sn": [0.05, -0.05]}, "with_spin_orbit": {"sizes_of_spin_moments_μB": {"Mn": 3.98}}, "without_it_on_the_same_k_points": {"sizes_of_spin_moments_μB": {"Mn": 3.99}}, "list_of_orders": [{"order": "parallel spins", "energy_meV_per_magnetic_atom": 0}, {"order": "the ground state's order (spins opposed in 2/3 of the Mn–Mn pairs at 4.46 Å and none at 6.30 Å)", "energy_meV_per_magnetic_atom": 22}, {"order": "spins opposed in 2/3 of the Mn–Mn pairs at 4.46 Å and 1/3 at 6.30 Å", "energy_meV_per_magnetic_atom": 27}, {"order": "spins opposed in half of the Mn–Mn pairs at 4.46 Å and all at 6.30 Å", "energy_meV_per_magnetic_atom": 62}]}, "structure": {"cell": {"a": 4.27, "c": 6.827}, "sites": [["Mn", "2a", 0, 0, 0], ["Ru", "2c", 0, 0.5, 0.25], ["Pd", "2d", 0, 0.5, 0.75], ["Sn", "2b", 0, 0, 0.5]], "relaxed_in": "r²SCAN", "starting_structure": "a calculated one from the Alexandria database"}, "ground_state": {"method": "r²SCAN", "program": "dft", "energy_above_hull_meV_per_atom": 31}, "notes_on_the_results": {"notes": ["By their coarse meshes of k-points, the list's energies can be several meV off.", "The crystal's relaxation began in space group F-43m with 4 atoms in the primitive cell, and didn't keep that symmetry.", "Spins are parallel out to 4.27 Å, and opposed in all of the Mn–Mn pairs at 4.56 Å and in none at 6.04 Å. The spins form alternating (001) layers, 3.4 Å apart. In the usual cubic axes of the undistorted crystal, they are (100) layers.", "This is the lowest state found from six collinear starts. The list's distances and energies, per Mn, are from rougher runs with fewer k-points, on the structure relaxed from parallel spins. With the two compared states relaxed and with the full k-points, this state lies 43 meV per Mn below parallel spins. The list leaves out further states, from +63 up.", "This order ends lower than in the list, after a relaxation that strains the crystal by up to 8.0%."]}}